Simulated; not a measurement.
{"formula": "Sr2Ag(PO4)2", "space_group": "C2/m", "property": "altermagnetism and spin splitting", "method": {"name": "r²SCAN", "program": "dft", "known_error": "Its classing of a given order agreed with a second analysis for all 137 antiferromagnets in our tests, so it is as sure as the calculated order and structure."}, "notes": ["The remaining notes are on the crystal's structure and ground state.", "r²SCAN can choose the wrong magnetic order, or give one to a crystal that really has none."], "caution": "The crystal's structure or ground state is in some doubt; see the notes after the results.", "structure": {"cell": {"a": 11.746, "b": 5.24, "c": 6.52, "beta": 105.82}, "sites": [["Ag", "2a", 0, 0, 0], ["Sr", "4i", 0.33, 0, 0.2847], ["P", "4i", 0.3509, 0, 0.7846], ["O", "4i", 0.2286, 0, 0.6227], ["O", "4i", 0.4498, 0, 0.6754], ["O", "8j", 0.1424, 0.2636, 0.0667]], "relaxed_in": "r²SCAN", "starting_structure": "a calculated one, made by putting other elements into a structure from the Materials Project or the Crystallography Open Database and relaxing it with the learned potential PET-OMat"}, "values": {"is_altermagnet": false, "largest_spin_moment_within_a_sphere_μB": 0.44}, "ground_state": {"method": "r²SCAN", "program": "dft", "energy_above_hull_meV_per_atom": 4, "magnetic_order": "antiferromagnetic"}, "notes_on_the_results": {"notes": ["In the calculated order, spins are opposed in all of the Ag–Ag pairs at 5.24 Å and in half at 6.43 Å. The real crystal's pattern can be another.", "It isn't an altermagnet, since a translation takes one spin's atoms to the other's, which makes the two spins' bands the same at every k-point. None of the orders that were searched is one.", "The remaining notes are on the crystal's structure and ground state.", "Without a U, the gap in r²SCAN of a compound with moments on an open d shell can be several times too narrow."]}}